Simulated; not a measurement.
{"formula": "YNi2GeSi", "space_group": "I4mm", "property": "electric field gradients and quadrupole couplings", "method": {"name": "r²SCAN", "program": "our DFT code", "known_error": "In our tests on 74 crystals, 83 quadrupole couplings of various elements lay typically 10% from the measured ones, and within 25% four times in five, though small ones can be far off."}, "notes": ["The gradients are for atoms at rest. Vzz is the tensor's principal value of largest size. A coupling is the size of eQVzz/h, for the isotope's tabulated quadrupole moment Q (Stone, IAEA, INDC(NDS)-0833, 2021).", "The gradient at Ni is less sure than the known error says. In our repeats of gradients over 0.3 × 10²¹ V/m² that passed our other checks, our DFT code's and VASP's sizes differed by over a quarter at 17 of 48 sites of Ni and 12 of 44 of Ir, against 4% of all others."], "caution": "Some of these results are doubtful; see the notes after them.", "structure": {"cell": {"a": 3.986, "c": 9.645}, "sites": [["Y", "2a", 0, 0, 0], ["Ni", "4b", 0, 0.5, 0.244], ["Ge", "2a", 0, 0, 0.3739], ["Si", "2a", 0, 0, 0.6307]], "relaxed_in": "r²SCAN", "starting_structure": "a calculated one from the Open Quantum Materials Database"}, "values": {"sites": {"Y": {"Vzz_1e21_V_per_m2": -0.71, "asymmetry": 0.0}, "Ni": {"Vzz_1e21_V_per_m2": -0.43, "asymmetry": 0.97, "isotope": "61Ni", "quadrupole_coupling_size_MHz": 1.69, "highest_NQR_line_MHz": 0.97}, "Ge": {"Vzz_1e21_V_per_m2": 5.67, "asymmetry": 0.0, "Vzz_axis": "along c (towards a neighbouring Si)", "isotope": "73Ge", "quadrupole_coupling_size_MHz": 26.9, "highest_NQR_line_MHz": 4.48}, "Si": {"Vzz_1e21_V_per_m2": 3.12, "asymmetry": 0.0}}}, "ground_state": {"method": "r²SCAN", "program": "our DFT code", "energy_above_hull_meV_per_atom": 0, "magnetic_order": "none"}, "notes_on_the_results": {"notes": ["By Löwdin's projections, Ge's p orbital along the axis of Vzz holds 0.97 electrons, and the two across it 1.13 each on average. These counts move charge from anions to cations, so they compare only between sites with like neighbours, and to about 0.03 electron. In our tests an imbalance of under 0.2 electron followed the gradient poorly.", "At Y, Ni and Si, a coarser mesh of k-points may change the gradient by up to a quarter, or by 0.04 × 10²¹ V/m² where it is small.", "Where the asymmetry is near 1, Vzz's sign and axis say little."]}, "run_times": {"this_property": ["Our DFT code, r²SCAN single point with electric field gradients, 2 runs (5 atoms): 33 s (3,087 k-points) and 47 s (5,400 k-points) on 4 vCPUs (AMD EPYC).", "Our DFT code, r²SCAN single point (5 atoms, 1,200 k-points): 14 s on 4 vCPUs (AMD EPYC).", "Together these used 6.3 vCPU-minutes."]}}